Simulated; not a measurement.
{"formula": "ScNiIrAl", "space_group": "F-43m", "property": "relaxed structure and formation energy", "method": {"name": "r²SCAN", "program": "our DFT code", "known_error": "On magnetic metals in our tests, it missed measured formation enthalpies by 0.08 eV per atom and volumes by 2% on average. Its competing phases and elements may have used any of our builds. Put on one zero, their energies agreed within 0.13 meV per atom in nine of ten, but about one magnetic run in fifty ended in another state."}, "notes": ["A learned potential took the relaxation's first steps, and DFT finished it. No distortion of lower symmetry was looked for, except any that an order of spins or orbitals brings, so the crystal may be unstable against one.", "The values with spin–orbit coupling rest on a further run, with no atom moved and the spins started along c. All the others leave it out. In our tests on six compounds, our DFT code and VASP differed by 0.01 eV per atom on average in the coupling's effect on the formation energy.", "The hull is built from a list of measured and predicted phases of these elements, in the same method. Most of those were relaxed by a learned potential and then loosely by DFT, which in a few left the potential's cell as it was.", "In our tests the cohesive energies of 22 transition metals missed by 0.4 eV per atom on average, and a compound carries its elements' errors in proportion.", "The states at the Fermi level are averaged over about 0.1 eV.", "The formation energy is relative to hcp Sc (ferromagnetic in r²SCAN, unlike the real metal; the moments lower that metal by about 40 meV per Sc atom), ferromagnetic fcc Ni, fcc Ir and fcc Al.", "Our list of phases has no other structure of this formula, so none was compared."], "caution": "Some of these results are doubtful; see the notes after them.", "structure": {"cell": {"a": 6.131}, "sites": [["Sc", "4a", 0, 0, 0], ["Ni", "4c", 0.25, 0.25, 0.25], ["Ir", "4d", 0.75, 0.75, 0.75], ["Al", "4b", 0.5, 0.5, 0.5]], "relaxed_in": "r²SCAN", "before_relaxation": {"source": "a calculated one from the Alexandria database", "space_group": "F-43m", "cell": {"a": 6.178}, "sites": [["Sc", "4a", 0, 0, 0], ["Ni", "4c", 0.25, 0.25, 0.25], ["Ir", "4d", 0.75, 0.75, 0.75], ["Al", "4b", 0.5, 0.5, 0.5]]}}, "values": {"formation_energy_eV_per_atom": -0.846, "energy_above_hull_meV_per_atom": 53, "cohesive_energy_eV_per_atom": 5.69, "band_gap_eV": 0.0, "states_at_fermi_level_per_eV_per_atom": 0.59, "unenhanced_sommerfeld_coefficient_mJ_per_K2_per_mol_of_atoms": 1.39, "density_g_per_cm3": 9.31, "volume_Å3_per_atom": 14.4, "magnetic_order": "ferromagnetic", "kind_of_order_is_decided_in_this_method": true, "net_moment_μB_per_formula_unit": 0.25, "formation_energy_with_spin_orbit_eV_per_atom": -0.834, "band_gap_with_spin_orbit_eV": 0.0, "states_at_fermi_level_with_spin_orbit_per_eV_per_atom": 0.6, "dimensions_of_bonding": 3, "is_polar": false, "nearest_neighbours_Å": {"Ni–Al": 2.65, "Sc–Ir": 2.65, "Sc–Ni": 2.65}, "neighbours": {"Sc": "4 Ni at 2.65 Å, 4 Ir at 2.65 Å and 6 Al at 3.07 Å", "Ni": "4 Al at 2.65 Å, 4 Sc at 2.65 Å and 6 Ir at 3.07 Å", "Ir": "4 Sc at 2.65 Å, 4 Al at 2.65 Å and 6 Ni at 3.07 Å", "Al": "4 Ni at 2.65 Å, 4 Ir at 2.65 Å and 6 Sc at 3.07 Å"}, "lowest_mixture_of_other_formulas": [{"formula": "NiAl", "space_group": "Pm-3m", "share_of_atoms": 0.5, "formation_energy_eV_per_atom": -0.676, "structure_is_from": "the Materials Project"}, {"formula": "ScIr", "space_group": "Pm-3m", "share_of_atoms": 0.5, "formation_energy_eV_per_atom": -1.122, "structure_is_from": "the Materials Project"}], "energy_above_that_mixture_meV_per_atom": 53}, "notes_on_the_results": {"notes": ["DFT often gives a metal weak moments that the real one lacks, so this one's may not be real."]}, "run_times": {"relaxation_and_ground_state": ["The learned potential PET-OMat, first guess at the structure, which DFT may not use (4 atoms): 11 s on 4 vCPUs (AMD EPYC).", "Our DFT code, r²SCAN single point, 6 runs: from 5 s (4 atoms, 8×8×8 k-mesh, light settings) to 28 s (8 atoms, 256 k-points, spin-polarised, light settings) on 4 vCPUs, summing to 78 s.", "Our DFT code, r²SCAN relaxation (4 atoms, 9×9×9 k-mesh, spin-polarised, 5 steps): 14 s on 4 vCPUs (AMD EPYC).", "Our DFT code, r²SCAN relaxation, 2 runs (4 atoms, 15×15×15 k-mesh, spin-polarised, 4 steps): 8 to 12 s each on 16 vCPUs (AMD EPYC).", "Our DFT code, r²SCAN single point with band energies (4 atoms, 15×15×15 k-mesh, bands at 132 k-points, spin-polarised): 24 s on 4 vCPUs (Intel Xeon).", "Our DFT code, r²SCAN single point with density of states (4 atoms, 13×13×13 k-mesh, spin-polarised): 19 s on 4 vCPUs (AMD EPYC).", "Our DFT code, r²SCAN+SOC single point with density of states (4 atoms, 13×13×13 k-mesh): 25 s on 16 vCPUs (AMD EPYC).", "Together these used 22 vCPU-minutes."]}}